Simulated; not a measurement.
{"step": "cyclo[C(O)CCHCH2CCHCHCH2]* + O* → cyclo[C(O)CCHCHCCHCHCH2]* + OH*", "face": "Rh(211)", "about": "Part of a network of reactions for the thermal atomic layer deposition of Rh on itself. The slab was cut from the crystal at rev-vdW-DF2's lattice (a = 3.811 Å), and is 8.4 Å thick, with its lowest 50% of atoms held. It has (111) terraces three atoms wide, between (100) steps. In rev-vdW-DF2's tests of this slab with Cl, CO and an adatom, a finer k-mesh than the energies' moved an energy of adsorption by up to 0.02 eV (1.3%), a wider cell (where the site was the same) by 0.006 eV (0.4%), and more held layers by 0.03 eV (1.7%), where the percentages are of those energies' mean size. The clean slab has no moment in rev-vdW-DF2, but r²SCAN+rVV10 has a magnetic state that is 2 meV an atom lower, which isn't used.", "method": "Plane-wave PAW DFT in our DFT code. rev-vdW-DF2 made the structures and vibrations, from starts that learned potentials proposed, and r²SCAN+rVV10, optB88-vdW and RPBE are single points on those structures. optB88-vdW is close kin to rev-vdW-DF2, so their agreement shows little, and RPBE has no dispersion, so it binds large fragments too weakly. A star marks what is adsorbed. Each fragment is alone in its cell on a clean face, where a film that grows is crowded and rough. Energies are electronic, with no zero-point energy unless they say so. The slab is Rh120, with its lowest 60 atoms held, in a cell of 1.78 nm² by 25 Å, with a dipole correction. Its k-mesh is 2×2 shifted for structures and 2×2 shifted for energies, which are extrapolated from a Gaussian smearing of 0.2 eV. Each energy had a search for lower electronic states. rev-vdW-DF2's also tested for a magnet, and the other methods have spin only where it found one. Wavenumbers are with the slab held still, so by the reduced mass the stretch of a bond to one of its atoms is too low, by up to about half where that atom is much the lighter. Reactants and products are each at their lowest found, and apart, from runs that aren't among those timed here. Atoms count as bonded within 1.22 times the sum of their covalent radii plus 0.1 Å, and hollows of different stacking aren't told apart.", "search": "The learned potential PET-MAD began 18 scans and 40 guesses with the bonds half made, and refined the lowest, which it also tried at 24 other places. Another learned potential climbed from 32 copies of the lowest tops. DFT tried 3 of the lowest paths, and a lower one may exist. Moves between sites and conformers are taken to be faster than the step. One calculator jumped between all these structures, which is the likely cause of any warning on its trajectory's energy.", "known_errors": ["Against 15 barriers of small molecules on Ru, Rh, Ir and NiAl, derived from measurements (three are those of functionals that match molecular beams, one of them RPBE), the mean absolute error was 0.41 eV (46% of the mean size) in rev-vdW-DF2, 0.50 (55%) in r²SCAN+rVV10, 0.35 (39%) in optB88-vdW and 0.16 (18%) in RPBE. On average rev-vdW-DF2 put the 7 from the gas 0.56 eV (77%) too low, the 5 splittings on the surface 0.29 eV (31%) too low and the 3 recombinations 0.28 eV (22%) too high. In rev-vdW-DF2, 29 differences between them of over 0.2 eV (0.87 on average) were 58% off, and 86% had the right sign. So rev-vdW-DF2 missed our pass mark (0.2 eV and 25%, with differences under 50% off and 85% right in sign). RPBE met it. Trends between faces are barely tested. No measured case had a halogen, a precursor or a large ligand, or was on Mo or a silicide.", "A random 162 steps were searched again on PET-MAD alone, about three times as hard and from another seed. In rev-vdW-DF2 its top was over 0.1 eV lower (about 14% of a typical barrier) in 24, and that much higher in 11. Only 10 of the lower ones were converged saddles that lead to the products, and those were at most 0.5 eV lower.", "As a test of the program alone, VASP made r²SCAN+rVV10 single points on the same structures for 1099 steps of smaller fragments without spin. Its barriers differed from our DFT code's by a mean 0.004 eV (0.6% of their mean size), and by at most 0.03."], "outcome": "The top is a saddle that was converged on DFT's forces, with a negative curvature along its mode. DFT relaxations from its two sides gave the structures before and after it. Those could stop at 0.05 eV/Å, so either may be a shelf and no true minimum.", "top_above_the_reactants_eV": {"rev-vdW-DF2": 1.09, "r²SCAN+rVV10": 1.23, "optB88-vdW": 1.23, "RPBE": 1.4, "range": "0.31 eV, 25% of their mean size (0.14 eV without RPBE)"}, "reaction_energy_eV": {"rev-vdW-DF2": -0.39, "r²SCAN+rVV10": -0.47, "optB88-vdW": -0.32, "RPBE": -0.27, "range": "0.20 eV, 55% of their mean size (0.15 eV without RPBE)", "signs": "agree"}, "rates": {"about": "By transition-state theory, at kT/h over the highest in free energy of the top and the two sides, with no tunnelling, diffusion or count of equivalent paths. Where two fragments meet, a constant is per site, and is to be multiplied by both coverages. The adsorbate's atoms vibrate harmonically on a rigid slab, with imaginary modes and those under 50 cm⁻¹ raised to that, which understates the entropy of what is loosely bound.", "°C": [200, 300, 400], "forward": {"rev-vdW-DF2_zero_point_change_to_the_top_eV": -0.2, "rev-vdW-DF2_prefactor_over_the_top_at_300_°C_per_s": "1.8e+12", "log10_rate_constant_per_s": {"rev-vdW-DF2": [2.8, 4.5, 5.7], "r²SCAN+rVV10": [1.3, 3.2, 4.6], "optB88-vdW": [1.2, 3.2, 4.6], "RPBE": [-0.5, 1.8, 3.4], "range": [3.3, 2.7, 2.3], "range_without_RPBE": [1.6, 1.3, 1.1]}}, "backward": {"rev-vdW-DF2_zero_point_change_to_the_top_eV": -0.14, "rev-vdW-DF2_prefactor_over_the_top_at_300_°C_per_s": "7.6e+11", "log10_rate_constant_per_s": {"rev-vdW-DF2": [-2.4, 0.1, 1.8], "r²SCAN+rVV10": [-4.7, -1.8, 0.2], "optB88-vdW": [-3.1, -0.5, 1.3], "RPBE": [-4.4, -1.5, 0.5], "range": [2.3, 1.9, 1.6], "range_without_RPBE": [2.3, 1.9, 1.6]}}}, "in_rev-vdW-DF2": {"apart": {"cyclo[C(O)CCHCH2CCHCHCH2]*": "O to 2 Rh; C to 1 Rh (×4); C to 2 Rh (×2)", "O*": "O to 2 Rh", "OH*": "O to 2 Rh", "cyclo[C(O)CCHCHCCHCHCH2]*": "O to 1 Rh; C to 1 Rh (×4); C to 2 Rh (×3)"}, "along_the_path": {"before": {"eV_against_the_top_on_the_structures_mesh": -0.72, "parting_C6–H8_Å": 1.1, "forming_H8–O17_Å": 2.34, "bonded": "O to 2 Rh (×2); C to 1 Rh (×4); C to 2 Rh (×2)"}, "top": {"eV_against_the_top_on_the_structures_mesh": 0.0, "parting_C6–H8_Å": 1.36, "forming_H8–O17_Å": 1.25, "bonded": "O to 2 Rh (×2); C to 1 Rh (×4); C to 2 Rh (×2)"}, "after": {"eV_against_the_top_on_the_structures_mesh": -1.06, "parting_C6–H8_Å": 2.81, "forming_H8–O17_Å": 0.98, "bonded": "O to 2 Rh (×2); C to 1 Rh (×5); C to 2 Rh; C to 3 Rh"}}, "at_the_top": {"bonds_to_the_slab_Å": {"O1–Rh(s)": [2.04, 2.17], "C2–Rh(s)": [2.21], "C3–Rh(s)": [2.0, 2.04], "C4–Rh(s)": [2.19], "C9–Rh(s)": [2.11, 2.11], "C10–Rh(s)": [2.1], "C12–Rh(s)": [2.17], "O17–Rh(s)": [1.94, 2.05]}, "own_bonds_Å": {"O1–C2": 1.39, "C2–C3": 1.49, "C3–C4": 1.49, "C4–C6": 1.48, "C6–H8": 1.36, "C6–C9": 1.47, "C9–C10": 1.46, "C10–C12": 1.5, "C2–C14": 1.53, "C12–C14": 1.53, "H8–O17": 1.25}, "bader_charge_e": -1.43, "bader_charges_e": {"O1": -0.95, "C2": 0.44, "C3": -0.18, "C4": -0.06, "C6": -0.11, "C9": -0.2, "C10": -0.1, "C12": -0.08, "C14": 0.05, "O17": -0.82}, "work_function_eV": {"clean": 5.14, "with_it": 4.89}, "d_band_centre_of_the_bonded_atoms_when_clean_eV": -1.74, "largest_move_of_a_slab_atom_Å": 0.23, "wavenumbers_cm-1": "1517i 169 192 201 249 259 309 322 340 354 370 395 425 432 468 484 511 546 590 617 656 672 721 772 812 844 870 895 919 937 968 981 1008 1056 1102 1135 1167 1190 1217 1222 1261 1287 1310 1376 1387 2841 2896 2937 2956 2967 2997", "structure_Å": "O1 0.00 0.00 1.27; C2 1.23 0.52 0.88; C3 2.15 -0.55 0.41; C4 2.92 -1.54 1.21; H5 2.39 -2.41 1.62; C6 3.89 -0.81 2.05; H7 3.66 -0.69 3.12; H8 5.06 -1.52 2.04; C9 4.34 0.37 1.29; C10 4.27 1.78 1.68; H11 4.93 2.16 2.48; C12 2.94 2.44 1.52; H13 2.91 3.40 2.08; C14 1.68 1.62 1.84; H15 1.82 1.14 2.84; H16 0.83 2.31 1.94; O17 6.20 -1.72 1.56; Rh(s) -1.26 1.04 0.06; Rh(s) -0.63 -1.69 0.06; Rh(s) 1.04 1.41 -1.14; Rh(s) 1.56 -1.24 -1.38; Rh(s) 3.52 0.52 -0.65; Rh(s) 3.95 -2.16 -0.63; Rh(s) 5.94 -0.31 0.10; Rh(s) 5.38 2.36 -0.01; Rh(s) 2.93 3.18 -0.52; Rh(s) 6.40 -2.99 0.10"}}, "notes": ["Whatever has over nine atoms other than H is in a wider cell than the rest. Each energy is taken against its own cell's clean slab."], "run_times": ["a search for a fragment's poses with the learned potential PET-MAD (136 atoms): 955 s on 16 vCPUs (AMD EPYC).", "a search for a step's saddles with the learned potential PET-MAD (137 atoms): 2,697 s on 16 vCPUs (Intel Xeon).", "rev-vdW-DF2 search for a saddle and its ends in our DFT code, with the learned potential PET-MAD choosing the steps, 2 runs (137 atoms): 2,763 to 3,451 s each on 16 vCPUs (AMD EPYC, Intel Xeon).", "rev-vdW-DF2 relaxation of a slab in our DFT code (120 atoms): 124 s on 16 vCPUs (AMD EPYC).", "rev-vdW-DF2 single point on a slab in our DFT code, with a search for lower electronic states, 3 runs (120 to 137 atoms): 351 to 1,014 s each on 16 vCPUs (Intel Xeon).", "r²SCAN+rVV10 single point on a slab in our DFT code, with a search for lower electronic states, 2 runs (120 to 137 atoms): 291 to 295 s each on 16 vCPUs (AMD EPYC).", "optB88-vdW single point on a slab in our DFT code, with a search for lower electronic states, 2 runs (120 to 137 atoms): 85 to 128 s each on 16 vCPUs (AMD EPYC).", "RPBE single point on a slab in our DFT code, with a search for lower electronic states, 2 runs (120 to 137 atoms): 78 to 174 s each on 16 vCPUs (Intel Xeon).", "searches for saddles and their ends with a learned potential, and not DFT (137 atoms): 20 s on one shared H100.", "rev-vdW-DF2 force constants of an adsorbate by finite differences in our DFT code, 3 runs (137 atoms): 1,671 to 4,654 s each on 16 vCPUs (AMD EPYC, Intel Xeon)."]}